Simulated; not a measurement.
{"reaction": "[Cu(NH₃)₅(H₂O)]³⁺ + e⁻ ⇌ [Cu(NH₃)₅]²⁺ + H₂O", "what": "Reduction of Cu(III) with 5 × ammonia, at a net charge of +3, to Cu(II), with no proton", "ligand": {"name": "ammonia", "as_a_neutral_molecule": "NH₃", "SMILES_without_its_movable_protons,_and_with_its_donors_numbered": "[NH3:1]"}, "about": "An equilibrium in water at 25 °C and infinite dilution, of the sort that decides what wet etches, cleans and polishes dissolve and keep in solution. A complex here has one central atom, and is given in its lowest form found, with whatever number of bound waters that has. Ions and ligands are crossed to fill series, so many of these species would really precipitate, polymerise or react further, or form too slowly to be seen, and none of that is considered.", "series": ["Reduction of M(III) with 5 × ammonia, at a net charge of +3, to M(II), with no proton", "Reduction of Cu(III) with 5 × L, at a net charge of +3, to Cu(II), with no proton", "Reduction of Cu(III) with n × ammonia, at a net charge of +3, to Cu(II), with no proton", "Reduction of Cu(III) with 5 × ammonia, at a net charge of q, to Cu(II), with no proton"], "method": {"solvent": "There are two models of the water, both inside a continuum. The fuller one gives each solute 12 explicit outer waters, beyond any that are bound to its centre. The other has no outer waters. The continuum has no hydrogen bonds, and hydrates small or highly charged ions too weakly, so without outer waters a reaction that neutralises charge is often too favourable by many powers of ten.", "structures": "The learned potential OrbMol-v2, with a cheap continuum and corrections from DFT, searched the number of bound waters, the donors, the protons' places, the shape and the conformation. The lowest forms were then relaxed in B3LYP-D4 by PySCF, in C-PCM water with SMD's radii, with def2-SVP on H to F, def2-TZVP on heavier atoms (less the main groups' f functions), and diffuse functions on N, chalcogens and halogens. They were ranked by their free energy in ωB97M-V, the main method, less 8 kJ/mol for each bound water, which is our estimate of its gain from outer waters. The lowest was given outer waters, as were any close second and any likely form with one or two more bound waters, which may last only among outer ones. The lowest of those was then taken, by that method and the potential's vibrations, or by DFT's own where those were in doubt. It's used in every method. The model with no outer waters uses the form from which that cluster was begun, which needn't be its own lowest. Except under its clusters, a species is described below as it is with no outer waters.", "outer_waters": "The learned potential searched about 250 arrangements of the outer waters on that form, and B3LYP-D4 relaxed the whole of the likeliest cluster in which the solute keeps its protons and ligands. Its vibrations are from one-sided differences of DFT's forces, less the potential's estimate of their anharmonic error. A solute X has the chemical potential of X(H₂O)₁₂, less that of (H₂O)₁₂ at a twelfth of the liquid's concentration. One minimum so stands for the liquid's many arrangements. Bound waters may come off as it relaxes, which leaves more than 12 outer ones, and those further ones are subtracted at water's own chemical potential. The solute's conformation isn't searched again among the waters, so it may keep an inner hydrogen bond that they would really open. A free ligand, or an ion with only water's ligands, usually has the mean of two or three independent searches. Any CCSD(T) value with outer waters is ωB97M-V's, plus what CCSD(T) changes in the reaction without them, in which each proton is for this counted as H₃O⁺ less H₂O. There is none if a species has another form among the waters.", "free_energies": "All methods share the terms for nuclear motion: a rigid rotor with B3LYP-D4's unscaled harmonic vibrations, from differences of its forces, with Grimme's free-rotor entropy for modes under about 100 cm⁻¹. Small imaginary wavenumbers, which waters' nearly free turns often give, count as real. The terms include the spin's multiplicity and the symmetry number, which for a complex and its clusters is that of its donors on the nearest ideal polyhedron, halved if it's chiral and its ligand isn't. A linear complex has the whole molecule's, if that is larger. Other forms, conformers and orbital degeneracy aren't counted. Solutes are at 1 mol/L, and water is the pure liquid.", "energies": "Final energies are single points by PySCF, in the def2-TZVPD basis with density fitting, in SMD's continuum of water at 25 °C, with SMD18's radii for Br and I and at least 2 Å for each metal. Elements past Kr have def2's scalar-relativistic core potentials, and there is no other relativity, no spin–orbit coupling and no counterpoise correction. The second continuum is C-PCM, with 1.2 times the van der Waals radii (1.32 Å for H, and at least 2.4 Å for metals) and no surface tensions. The values in a vacuum are on the same structures. There most ions with two or more negative charges don't bind their last electrons, which only the basis holds in. Open shells are unrestricted. Several fillings of the centre's open shell were tried where its levels lie close.", "water": "With outer waters, a water molecule's chemical potential is the step from (H₂O)₁₂ to (H₂O)₁₃, by the means of about 16 searches of each. Without them, it's that of one molecule in the continuum, at 55.34 mol/L.", "protons": "With outer waters, the proton's chemical potential is calculated, as the step from (H₂O)₁₂ to H⁺(H₂O)₁₂. Without them it isn't calculated: its hydration free energy is −1112.5 kJ/mol, which Tissandier and colleagues derived from measurements (as given by Kelly, Cramer and Truhlar, J. Phys. Chem. B 111, 408).", "electrons": "The electron is at the standard hydrogen electrode, with H₂ gas at 1 bar calculated in the same method.", "properties": "Charges, spins and Wiberg's bond orders are of ωB97M-V's orbitals in SMD, in intrinsic atomic orbitals that are built on the free atoms' Hartree–Fock orbitals. The frontier levels are that calculation's too, where the lowest empty one is often a diffuse state, and the dipole is about the centre of mass.", "tests": "Of 464 species that were searched again with twice the starts, 13 came out over 14 kJ/mol lower with outer waters, which is 2.5 powers of ten in a constant, and 13 as much higher. The largest fall was 25 kJ/mol. Of 925 searches of outer waters on ions that had several, 1 ended over 25 kJ/mol above their middle one, or the lower of two. Such a stray is left out, but wouldn't be noticed in a complex with a ligand, which nearly always has only one. In 189 reactions with no outer waters, ωB97M-V/def2-QZVPPD was 2.9 kJ/mol from the main method on average (4.2% of their free energies' mean size). In 189 reactions with no outer waters, ωB97M-V by Psi4 was 0.9 kJ/mol from the main method on average (1.3% of their free energies' mean size).", "runs": "The runs below include those on rival forms, whose warnings needn't apply to the forms that are used."}, "results": [{"model": "with 12 outer waters", "equation": "[Cu(NH₃)₅(H₂O)]³⁺ + e⁻ ⇌ [Cu(NH₃)₅]²⁺ + H₂O", "known_error": "Against 76 potentials that were measured, or follow from measured constants, ωB97M-V's values with 12 outer waters were 0.20 V off on average (34% of their mean size), with a mean error of +0.12. The other methods' average misses were: PBE0-D3(BJ) 0.19, r²SCAN-D4 0.31, CCSD(T) 0.08 (on 12). Between like-charged cases that differ only in the ion or the ligand, the 104 changes were off by 35% of their measured mean size, and 96% of the 83 of 0.2 V or more had the right sign. Within one oxidation state, the 46 changes were off by 14% of their measured mean size, and 100% of the 35 of 0.2 V or more had the right sign. The check of ωB97M-V, whose marks were 0.3 V, 50% and 85%, was passed. For the 11 with this case's charges, the mean error was +0.10, with a standard deviation of 0.11. For the 5 with this ligand, the mean error was +0.09, with a standard deviation of 0.03. Too few have this ion to give an error for those.", "scatter": "Independent searches of one solute's outer waters scatter by about 6 kJ/mol, which here is a standard deviation of about 0.08 in the value.", "standard potential against the hydrogen electrode, in V": {"ωB97M-V": 2.08, "PBE0-D3(BJ)": 1.98, "r²SCAN-D4": 1.33}, "agreement": "The 3 methods agree in sign, and span 0.75, or 36% of ωB97M-V's value. They share the structures and the model of the water, whose errors aren't in that spread."}, {"model": "with no outer waters", "equation": "[Cu(NH₃)₅(H₂O)]³⁺ + e⁻ ⇌ [Cu(NH₃)₅]²⁺ + H₂O", "known_error": "Against 76 potentials that were measured, or follow from measured constants, ωB97M-V's values with no outer waters were 0.47 V off on average (83% of their mean size), with a mean error of +0.43. The other methods' average misses were: PBE0-D3(BJ) 0.36, r²SCAN-D4 0.27, LC-ωPBE-D3(BJ) 0.44, CCSD(T) 0.29 (on 12). Between like-charged cases that differ only in the ion or the ligand, the 104 changes were off by 29% of their measured mean size, and 99% of the 83 of 0.2 V or more had the right sign. Within one oxidation state, the 46 changes were off by 18% of their measured mean size, and 100% of the 35 of 0.2 V or more had the right sign. The check of ωB97M-V, whose marks were 0.3 V, 50% and 85%, was missed. For the 11 with this case's charges, the mean error was +0.71, with a standard deviation of 0.29. For the 5 with this ligand, the mean error was +0.44, with a standard deviation of 0.12. Too few have this ion to give an error for those.", "standard potential against the hydrogen electrode, in V": {"ωB97M-V": 2.55, "PBE0-D3(BJ)": 2.21, "r²SCAN-D4": 1.6, "LC-ωPBE-D3(BJ)": 2.36}, "agreement": "The 4 methods agree in sign, and span 0.95, or 37% of ωB97M-V's value. They share the structures and the model of the water, whose errors aren't in that spread.", "in_another_continuum": {"ωB97M-V in C-PCM": 2.8}}], "free_energy's_parts_kJ_per_mol, with H₂ as the reductant": {"ωB97M-V energy in a vacuum": -70.0, "ωB97M-V SMD solvation": 1004.2, "the protons' cited hydration": -1112.5, "B3LYP-D4 nuclear motion, with spin and symmetry": -67.5, "total with no outer waters": -245.8, "ωB97M-V change to the model with outer waters": 44.9, "total with 12 outer waters": -200.9}, "species": [{"species": "[Cu(NH₃)₅(H₂O)]³⁺", "spin": "triplet", "spins_tried": ["singlet", "triplet"], "ωB97M-V_⟨S²⟩": 2.008, "coordination_number": 6, "shape": "octahedral", "opposite_each_other": ["H₂O and NH₃", "NH₃ and NH₃", "NH₃ and NH₃"], "bonds_to_the_centre": [{"donor": "NH₃", "B3LYP-D4_lengths_Å": [2.043, 2.064, 2.065, 2.065, 2.068], "ωB97M-V_bond_orders": [0.35, 0.27, 0.27, 0.27, 0.26]}, {"donor": "H₂O", "B3LYP-D4_lengths_Å": [2.102], "ωB97M-V_bond_orders": [0.16]}], "ωB97M-V_charges_e": {"Cu": 1.63, "NH₃, on average": 0.25, "H₂O": 0.12}, "ωB97M-V_spin_on_the_centre": 0.97, "most_positive_proton": {"on": "O", "ωB97M-V_charge_e": 0.442, "B3LYP-D4_bond_length_Å": 0.973}, "ωB97M-V_levels_eV": {"highest filled": -10.94, "lowest empty": -2.828}, "ωB97M-V_dipole_D": 2.49, "ωB97M-V_SMD_solvation_energy_kJ_per_mol": -1848.3, "B3LYP-D4_zero_point_energy_kJ_per_mol": 578.3, "symmetry_number": 4, "searched": {"relaxations by the learned potential": 440, "constitutions ranked by DFT": 6, "forms that DFT began to relax": 16}, "other_forms": [{"form": "[Cu(NH₃)₅(H₂O)]³⁺", "spin": "singlet", "shape": "octahedral", "donors": {"NH₃": 5, "H₂O": 1}, "free_energy_above_it_with_no_outer_waters_kJ_per_mol": {"ωB97M-V": 5.7, "PBE0-D3(BJ)": 11.6, "r²SCAN-D4": 17.9, "LC-ωPBE-D3(BJ)": 0.2}}, {"form": "[Cu(NH₃)₅]³⁺", "spin": "singlet", "shape": "square pyramidal", "donors": {"NH₃": 5}, "free_energy_above_it_with_no_outer_waters_kJ_per_mol": {"ωB97M-V": 11.4, "PBE0-D3(BJ)": 14.3, "r²SCAN-D4": 21.2, "LC-ωPBE-D3(BJ)": 2.5}}], "B3LYP-D4_harmonic_wavenumbers_cm⁻¹": "26 49 95 105 123 131 168 172 192 212 224 232 238 243 262 295 321 393 414 415 423 559 643 646 652 669 699 699 701 714 720 724 742 1199 1202 1207 1218 1253 1556 1567 1568 1571 1572 1576 1577 1583 1585 1594 1618 3434 3436 3439 3440 3446 3554 3558 3560 3563 3564 3564 3564 3565 3565 3566 3725 3795", "forms_compared_with_outer_waters": {"about": "Each is from its own search, and as DFT left it. Their free energies are by ωB97M-V and the learned potential's vibrations, and are unsure by about 10 kJ/mol. ", "forms": [{"form": "[Cu(NH₃)₅(H₂O)]³⁺", "spin": "triplet", "shape": "octahedral", "donors": {"NH₃": 5, "H₂O": 1}, "free_energy_kJ_per_mol": 0}, {"form": "[Cu(NH₃)₅]³⁺", "spin": "singlet", "shape": "square pyramidal", "donors": {"NH₃": 5}, "free_energy_kJ_per_mol": 6}]}, "its_clusters_with_outer_waters": [{"hydrogen_bonds_given_to_the_outer_waters": 11, "hydrogen_bonds_taken_from_them": 0, "ωB97M-V_charge_on_them_e": 0.46, "B3LYP-D4_bonds_to_the_centre_Å": {"NH₃": [2.053, 2.06, 2.069, 2.069, 2.07], "H₂O": [2.075]}, "ωB97M-V_chemical_potential_less_that_with_no_outer_waters_kJ_per_mol": -20.7}]}, {"species": "[Cu(NH₃)₅]²⁺", "spin": "doublet", "spins_tried": ["doublet"], "ωB97M-V_⟨S²⟩": 0.752, "coordination_number": 5, "shape": "square pyramidal", "bonds_to_the_centre": [{"donor": "NH₃", "B3LYP-D4_lengths_Å": [2.066, 2.066, 2.07, 2.071, 2.256], "ωB97M-V_bond_orders": [0.23, 0.23, 0.23, 0.22, 0.09]}], "ωB97M-V_charges_e": {"Cu": 1.36, "NH₃, on average": 0.13}, "ωB97M-V_spin_on_the_centre": 0.69, "most_positive_proton": {"on": "N", "ωB97M-V_charge_e": 0.338, "B3LYP-D4_bond_length_Å": 1.024}, "ωB97M-V_levels_eV": {"highest filled": -9.702, "lowest empty": -0.147}, "ωB97M-V_dipole_D": 0.15, "ωB97M-V_SMD_solvation_energy_kJ_per_mol": -813.2, "B3LYP-D4_zero_point_energy_kJ_per_mol": 500.1, "B3LYP-D4_symmetric_stretch_of_the_bonds_to_the_centre_cm⁻¹": 389, "symmetry_number": 4, "searched": {"relaxations by the learned potential": 440, "constitutions ranked by DFT": 3, "forms that DFT began to relax": 8}, "B3LYP-D4_harmonic_wavenumbers_cm⁻¹": "24i 27 36 49 61 64 97 104 146 220 223 257 260 267 382 386 389 427 428 561 572 576 582 622 655 656 703 1135 1199 1211 1211 1225 1581 1583 1584 1585 1588 1592 1594 1596 1597 1608 3450 3451 3452 3455 3456 3562 3562 3563 3563 3569 3570 3571 3571 3572 3573", "B3LYP-D4_atoms_Å": "Cu 0.000 0.000 0.000; N 1.308 -1.576 -0.301; H 1.469 -2.122 0.549; H 2.222 -1.242 -0.619; H 0.967 -2.228 -1.012; N -0.362 0.039 -2.034; H 0.346 0.588 -2.529; H -0.359 -0.895 -2.450; H -1.270 0.458 -2.252; N -1.830 -1.183 0.586; H -2.577 -1.115 -0.109; H -1.630 -2.179 0.699; H -2.229 -0.865 1.473; N 0.762 0.227 1.906; H 0.962 -0.672 2.352; H 0.119 0.728 2.524; H 1.639 0.756 1.897; N -0.828 1.892 0.146; H -0.136 2.617 -0.065; H -1.185 2.087 1.085; H -1.608 2.028 -0.501", "the_first_cluster's_B3LYP-D4_atoms_Å": "Cu 0.000 0.000 0.000; N 0.542 -1.983 -0.263; H -0.143 -2.635 0.133; H 1.447 -2.182 0.169; H 0.627 -2.206 -1.256; N 1.214 0.504 -1.585; H 2.125 0.049 -1.515; H 0.809 0.214 -2.476; H 1.372 1.515 -1.647; N -1.347 -0.528 1.467; H -1.469 -1.542 1.545; H -1.017 -0.186 2.372; H -2.280 -0.128 1.309; N 1.708 0.567 1.518; H 2.519 -0.049 1.429; H 1.421 0.527 2.499; H 2.048 1.517 1.355; N -0.864 1.882 -0.016; H -0.317 2.572 -0.541; H -0.970 2.238 0.936; H -1.800 1.859 -0.427; O -1.787 -0.769 -2.097; H -2.519 -1.228 -1.629; H -2.188 0.021 -2.525; O -2.749 1.533 -3.283; H -3.319 1.405 -4.056; H -1.918 1.964 -3.628; O -0.806 4.438 -6.157; H 0.029 4.815 -6.479; H -1.224 4.067 -6.949; O -4.085 2.460 -1.099; H -3.697 3.302 -0.817; H -3.585 2.198 -1.912; O -4.132 0.447 0.726; H -4.924 0.573 1.269; H -4.123 1.204 0.083; O 0.827 0.396 -5.149; H 0.472 -0.415 -4.720; H 1.777 0.407 -4.885; O 2.659 -2.219 -3.230; H 1.681 -2.142 -3.336; H 2.803 -2.361 -2.282; O 3.471 0.201 -4.252; H 3.597 0.832 -3.528; H 3.263 -0.658 -3.808; O 0.873 3.519 -1.947; H 1.558 4.155 -2.196; H 0.439 3.249 -2.795; O -3.774 -1.915 -0.548; H -4.594 -2.250 -0.940; H -4.016 -1.082 -0.066; O -0.431 2.573 -4.147; H -0.545 3.213 -4.889; H 0.051 1.791 -4.529; O -1.926 -3.519 0.720; H -2.669 -3.024 0.303; H -2.339 -4.101 1.374; O -0.031 -1.882 -3.756; H -0.730 -1.545 -3.128; H -0.447 -2.594 -4.265"}], "run_times": ["a search by a learned potential (OrbMol-v2, with a cheap continuum), with single points and forces by B3LYP-D4 in C-PCM water in PySCF, 3 runs (24 atoms): 125 to 229 s each on 16 vCPUs (AMD EPYC, Intel Xeon).", "relaxation of the likeliest forms by B3LYP-D4 in C-PCM water, in PySCF, 4 runs (21 to 24 atoms): 360 to 687 s each on 8 vCPUs (AMD EPYC, Intel Xeon).", "a search by a learned potential (OrbMol-v2, with a cheap continuum), with single points by B3LYP-D4 in C-PCM water in PySCF (3 atoms): 18 s on 8 vCPUs (AMD EPYC).", "relaxation of the likeliest forms by B3LYP-D4 in C-PCM water, in PySCF (3 atoms): 17 s on 4 vCPUs (AMD EPYC).", "vibrations by B3LYP-D4 in C-PCM water, in PySCF, 2 runs (2 to 3 atoms): 5 to 7 s each on 4 vCPUs (AMD EPYC).", "def2-TZVPD single points in PySCF, in four functionals in SMD water, and in ωB97M-V also in C-PCM and a vacuum, 12 runs (2 to 24 atoms): 5 to 1,149 s each on 4 vCPUs (AMD EPYC, Intel Xeon).", "vibrations by B3LYP-D4 in C-PCM water, in PySCF, 4 runs (21 to 24 atoms): 330 to 876 s each on 16 vCPUs (AMD EPYC, Intel Xeon).", "a search of outer waters by a learned potential (OrbMol-v2, with a cheap continuum), 4 runs (57 to 60 atoms): 626 to 1,100 s each on 32 vCPUs (AMD EPYC, Intel Xeon).", "relaxation with outer waters by B3LYP-D4 in C-PCM water, in PySCF, 4 runs (57 to 60 atoms): 1,391 to 2,074 s each on 16 vCPUs (AMD EPYC, Intel Xeon).", "def2-TZVPD single points in PySCF, in three functionals in SMD water, 4 runs (57 to 60 atoms): 1,249 to 2,347 s each on 16 vCPUs (AMD EPYC, Intel Xeon).", "vibrations with outer waters by B3LYP-D4 in C-PCM water, in PySCF, 8 runs (60 atoms): 1,507 to 2,434 s each on 32 vCPUs (AMD EPYC, Intel Xeon).", "a search by a learned potential (OrbMol-v2, with a cheap continuum), with single points by B3LYP-D4 in C-PCM water in PySCF (21 atoms): 182 s on 16 vCPUs (AMD EPYC).", "a search for forms with more bound waters by a learned potential (OrbMol-v2, with a cheap continuum), with single points by B3LYP-D4 in C-PCM water in PySCF (24 atoms): 60 s on 8 vCPUs (AMD EPYC).", "relaxation by B3LYP-D4 in C-PCM water, in PySCF (2 atoms): 17 s on 4 vCPUs (AMD EPYC)."]}